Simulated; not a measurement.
{"formula": "CeYO2I2", "space_group": "P4mm", "property": "magnetic ground state among collinear orders", "method": {"name": "r²SCAN+rVV10", "program": "dft", "known_error": "On compounds of Ce, Yb and the actinides in our tests, it told rightly whether a magnet has a net moment or is an antiferromagnet in 29 of 41, and gave moments to 30 of 43 that have no magnetic order. Its competing phases and elements may have used any of our builds. Put on one zero, their energies agreed within 0.13 meV per atom in nine of ten, but about one magnetic run in fifty ended in another state."}, "notes": ["The moments are spins alone, and a site's is that within a sphere whose radius is about 0.4 of its atom's shortest bond.", "The values with spin–orbit coupling rest on a further run, with no atom moved and the spins started along c. All the others leave it out. A small change in Ce's spin doesn't show that the coupling matters little.", "r²SCAN leaves the 4f electron of trivalent Ce at the Fermi level, which can make an insulator a metal. A partly filled 4f shell has several states in r²SCAN, and a calculation can end in one that is up to 0.1 eV per atom above the lowest.", "Beside the open 4f shell of trivalent Ce, Eu or Yb, the gap in r²SCAN+rVV10 usually opens at the 4f levels, and was 4 to 8 times too narrow in our tests on five oxides.", "The moment on Ce is the spin alone, without the orbital moment, which opposes the spin and is usually larger."], "caution": "Some of these results are doubtful; see the notes after them.", "values": {"magnetic_order": "antiferromagnetic", "kind_of_order_is_decided_in_this_method": false, "net_moment_μB_per_formula_unit": 0.0, "site_moments_μB": {"Ce": [0.93, -0.93]}, "with_spin_orbit": {"sizes_of_spin_moments_μB": {"Ce": 0.92}}, "without_it_on_the_same_k_points": {"sizes_of_spin_moments_μB": {"Ce": 0.93}}, "list_of_orders_from_another_structure_or_filling": [{"order": "spins opposed in all of the Ce–Ce pairs at 4.01 Å and all at 9.19 Å", "energy_meV_per_magnetic_atom": -0.3}, {"order": "parallel spins", "energy_meV_per_magnetic_atom": 0}, {"order": "spins opposed in none of the Ce–Ce pairs at 4.01 Å and all at 9.19 Å", "energy_meV_per_magnetic_atom": 0.0}, {"order": "the ground state's order (spins opposed in all of the Ce–Ce pairs at 4.01 Å and none at 9.19 Å)", "energy_meV_per_magnetic_atom": 2.0}]}, "structure": {"cell": {"a": 4.011, "c": 9.192}, "sites": [["Ce", "1a", 0, 0, 0], ["Y", "1b", 0.5, 0.5, 0.2459], ["O", "2c", 0.5, 0, 0.132], ["I", "1a", 0, 0, 0.4502], ["I", "1b", 0.5, 0.5, 0.7944]], "relaxed_in": "r²SCAN+rVV10", "starting_structure": "a calculated one from the Open Quantum Materials Database"}, "ground_state": {"method": "r²SCAN+rVV10", "program": "dft", "energy_above_hull_meV_per_atom": 14}, "notes_on_the_results": {"notes": ["By their coarse meshes of k-points, the list's energies can be several meV off.", "The runs in the list of orders had another structure, spin state or filling of the orbitals than the ground state, so their energies don't measure the coupling of its spins.", "The magnetic order is undecided, since the lowest states are too close to rank with confidence. One of them has a net moment of 1.0 μB per formula unit, and the values are for another. Spins are opposed in all of the Ce–Ce pairs at 4.01 Å and in none at 5.67 Å. The spins form alternating (110) layers, 2.8 Å apart.", "This is the lowest state found from 16 collinear starts. The list's distances and energies, per Ce, are from rougher runs with fewer k-points, on one structure close to the final one. With the two compared states relaxed and with the full k-points, this state lies 0.3 meV per Ce below parallel spins. In the rougher runs, an opposed order at −0.3 meV per Ce has a gap in r²SCAN+rVV10 that is 0.22 eV wider than parallel spins'. The list leaves out further states, from +2.3 up.", "Parallel spins gain 219 meV per Ce on leaving the crystal's symmetry, under which the electrons share a degenerate level's orbitals equally. That comes from filling some of those orbitals rather than others, together with the distortion, and mostly from the filling if the atoms hardly move. The comparison of the orders allows for it.", "Spin–orbit coupling, which the search of orders leaves out, splits an f shell's levels by itself, so the real crystal may gain nothing by distorting."]}}